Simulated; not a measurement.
{"material": "Sn(100) on NbN(001) (rock salt structure)", "family": "metal films on conducting carbides and nitrides", "design": {"metal": "Sn(100)", "substrate": "NbN(001)"}, "interface": "Sn(100) on NbN(001) (rock salt structure)", "metal_structure": "β-tin", "model": "A clean film on a clean face, at 0 K. It is strained to a common cell with at least six of its atoms to a layer, and never to a smaller one or a multiple of that, even where the two lattices match, so it usually meets the face at many different sites. The work of adhesion is the work to part them, or twice the metal's surface energy if that is less. The contact angle follows from it by the Young–Dupré equation.", "method": "r²SCAN+rVV10 with PAW at 450 eV, in the DFT code. The learned potential PET-MAD searched for the face's reconstruction and the film's placing, and DFT relaxed the lowest that it found, with the ceramic's lower half held and the film's outer layers rigid. There is no dipole correction. Each material's crystal and surface energy, and an insulator's band edges, were calculated once beforehand, and aren't among this design's timed runs.", "check_against_measurements": {"summary": "The work of adhesion was compared with published wetting, mostly read at second hand (Samsonov 1980, Xiao 1996, Nicholas 1998, Frage 2002, and others). Nearly all is of liquid drops, whose works were divided by 0.78, the median ratio of the liquids' measured tensions to the calculated surface energies. Only six pairs on these crystals were scored, too few for a verdict. Changes between Ag, Cu, Co and Ni on TiN were 0.89 J/m² off, against 1.68 for predicting none. The one change of substrate was 2.7 J/m² off, against a single doubtful angle for Co on ZrN, so the least change is supported only for a change of metal. On TiN and TiC, Ag, Cu, Co and Sn came out 0.5 to 1.2 J/m² too high. Pairs that reacted in the laboratory or were disputed were left out, though some are allowed here, such as Co on TiC. The angle was not scored, and the height is unchecked. Those six are all on the rock salt structure. Two that were found later, Cu on Mo₂C and Ag on Ti₂SnC, were missed by 0.1 and 0.2 J/m². The second was calculated to wet fully, so its value is just twice silver's surface energy. The other structures are unchecked, as are films of Sb, Bi and compounds.", "properties": {"work of adhesion": {"bar": "missed, with an error in a change of 1.30 J/m² where at most 0.45 was allowed, on 4 independent changes where 8 were needed", "least_change_taken_as_resolved": "1.5 J/m²"}}}, "work_of_adhesion_J_per_m2": 1.14, "work_to_part_J_per_m2": 1.14, "work_to_part_before_sides_relax_J_per_m2": 1.42, "work_to_part_by_PET_MAD_J_per_m2": 0.59, "contact_angle_degrees": 23, "metal_surface_energy_J_per_m2": 0.59, "ceramic_surface_energy_mean_of_both_faces_J_per_m2": 1.52, "first_layer_above_highest_ceramic_atom_angstrom": 2.69, "first_layer_to_nearest_ceramic_atom": {"Sn–N": {"least_angstrom": 2.78, "mean_angstrom": 3.13}, "Sn–Nb": {"least_angstrom": 3.0, "mean_angstrom": 3.19}}, "area_angstrom2": 96.9, "film_principal_strains": [0.0613, -0.0132], "angle_as_laid_between_film_shortest_in_plane_bond_and_face_shortest_repeat_degrees": 22.8, "k_mesh": [4, 2, 1], "structure_relaxed_by_PET_MAD": {"cell_angstrom": [[3.113, 6.227, 0.0], [-12.454, 6.227, 0.0], [0.0, 0.0, 29.4]], "elements": ["N", "N", "N", "N", "N", "N", "N", "N", "N", "N", "Nb", "Nb", "Nb", "Nb", "Nb", "Nb", "Nb", "Nb", "Nb", "Nb", "N", "N", "N", "N", "N", "N", "N", "N", "N", "N", "Nb", "Nb", "Nb", "Nb", "Nb", "Nb", "Nb", "Nb", "Nb", "Nb", "N", "N", "N", "N", "N", "N", "N", "N", "N", "N", "Nb", "Nb", "Nb", "Nb", "Nb", "Nb", "Nb", "Nb", "Nb", "Nb", "N", "N", "N", "N", "N", "N", "N", "N", "N", "N", "Nb", "Nb", "Nb", "Nb", "Nb", "Nb", "Nb", "Nb", "Nb", "Nb", "Sn", "Sn", "Sn", "Sn", "Sn", "Sn", "Sn", "Sn", "Sn", "Sn", "Sn", "Sn", "Sn", "Sn", "Sn", "Sn", "Sn", "Sn", "Sn", "Sn", "Sn", "Sn", "Sn", "Sn", "Sn", "Sn", "Sn", "Sn", "Sn", "Sn", "Sn", "Sn", "Sn", "Sn", "Sn", "Sn", "Sn", "Sn", "Sn", "Sn"], "positions_angstrom": [[-7.8, 7.791, 5.5], [-7.8, 10.904, 5.5], [-4.687, 4.677, 5.5], [-4.687, 7.791, 5.5], [-7.8, 4.677, 5.5], [-1.573, 4.677, 5.5], [-1.573, 7.791, 5.5], [-10.914, 7.791, 5.5], [1.54, 4.677, 5.5], [-1.573, 1.564, 5.5], [-9.359, 6.233, 5.794], [-9.359, 9.346, 5.794], [-3.132, 9.346, 5.794], [-6.245, 6.233, 5.794], [-6.245, 9.346, 5.794], [-3.132, 3.12, 5.794], [-3.132, 6.233, 5.794], [3.095, 6.233, 5.794], [-0.018, 3.12, 5.794], [-0.018, 6.233, 5.794], [-9.34, 6.227, 7.846], [-9.34, 9.34, 7.846], [-6.227, 3.114, 7.846], [-6.227, 6.227, 7.846], [-6.227, 9.34, 7.846], [-3.114, 3.114, 7.846], [-3.114, 6.227, 7.846], [0.0, 0.0, 7.846], [0.0, 3.114, 7.846], [-0.0, 6.227, 7.846], [-7.784, 7.784, 7.847], [-7.784, 10.897, 7.847], [-4.67, 4.67, 7.847], [-4.67, 7.784, 7.847], [-7.784, 4.67, 7.847], [-1.557, 4.67, 7.847], [-1.557, 7.784, 7.847], [-10.897, 7.784, 7.847], [1.557, 4.67, 7.847], [-1.557, 1.557, 7.847], [-7.831, 7.93, 10.042], [-7.78, 10.902, 10.099], [-4.815, 4.718, 10.071], [-4.63, 7.661, 10.057], [-7.77, 4.66, 10.054], [-1.416, 4.63, 10.069], [-1.56, 7.79, 10.072], [-10.851, 7.659, 10.044], [1.534, 4.696, 10.057], [-1.602, 1.682, 10.058], [-9.234, 6.254, 10.229], [-9.45, 9.336, 10.232], [-6.306, 3.079, 10.225], [-6.352, 6.316, 10.138], [-6.13, 9.286, 10.229], [-3.149, 3.255, 10.213], [-3.08, 6.094, 10.211], [-0.096, 0.064, 10.231], [0.116, 3.035, 10.14], [0.068, 6.273, 10.225], [-9.317, 6.19, 12.374], [-9.365, 9.342, 12.381], [-6.2, 3.149, 12.367], [-6.23, 6.225, 12.254], [-6.269, 9.297, 12.378], [-3.072, 3.061, 12.366], [-3.161, 6.255, 12.366], [-12.422, 6.248, 12.382], [0.006, 3.101, 12.257], [-0.039, 6.168, 12.363], [-7.835, 7.802, 12.241], [-7.797, 10.889, 12.233], [-4.592, 4.595, 12.252], [-4.623, 7.862, 12.252], [-7.855, 4.599, 12.254], [-1.653, 4.725, 12.253], [-1.566, 7.779, 12.219], [-10.849, 7.733, 12.239], [1.627, 4.715, 12.258], [-1.61, 1.455, 12.256], [-4.904, 14.737, 15.27], [-6.73, 17.325, 15.278], [-11.813, 13.557, 15.251], [-13.704, 16.059, 15.283], [-3.06, 12.288, 14.895], [-5.706, 10.529, 15.266], [-7.532, 13.113, 15.275], [-9.369, 15.548, 14.858], [-11.196, 17.997, 15.284], [-13.092, 20.509, 15.266], [-4.589, 9.115, 18.015], [-6.423, 11.622, 18.051], [-8.32, 14.125, 18.018], [-10.14, 16.578, 17.949], [-12.061, 19.083, 18.06], [-4.112, 13.707, 18.01], [-6.003, 16.207, 18.049], [-10.959, 12.49, 18.016], [-12.826, 14.969, 18.062], [-14.748, 17.473, 17.955], [-4.738, 14.538, 20.967], [-6.606, 17.029, 20.967], [-11.588, 13.293, 20.967], [-13.456, 15.784, 20.967], [-2.87, 12.047, 20.967], [-5.828, 10.802, 20.967], [-7.696, 13.293, 20.967], [-9.564, 15.784, 20.967], [-11.432, 18.274, 20.967], [-13.3, 20.765, 20.967], [-4.426, 8.934, 23.9], [-6.295, 11.425, 23.9], [-8.163, 13.916, 23.9], [-10.031, 16.406, 23.9], [-11.899, 18.897, 23.9], [-4.271, 13.916, 23.9], [-6.139, 16.406, 23.9], [-11.12, 12.67, 23.9], [-12.988, 15.161, 23.9], [-14.857, 17.652, 23.9]]}, "structure_relaxed_by_DFT": {"cell_angstrom": [[3.113, 6.227, 0.0], [-12.454, 6.227, 0.0], [0.0, 0.0, 29.4]], "elements": ["N", "N", "N", "N", "N", "N", "N", "N", "N", "N", "Nb", "Nb", "Nb", "Nb", "Nb", "Nb", "Nb", "Nb", "Nb", "Nb", "N", "N", "N", "N", "N", "N", "N", "N", "N", "N", "Nb", "Nb", "Nb", "Nb", "Nb", "Nb", "Nb", "Nb", "Nb", "Nb", "N", "N", "N", "N", "N", "N", "N", "N", "N", "N", "Nb", "Nb", "Nb", "Nb", "Nb", "Nb", "Nb", "Nb", "Nb", "Nb", "N", "N", "N", "N", "N", "N", "N", "N", "N", "N", "Nb", "Nb", "Nb", "Nb", "Nb", "Nb", "Nb", "Nb", "Nb", "Nb", "Sn", "Sn", "Sn", "Sn", "Sn", "Sn", "Sn", "Sn", "Sn", "Sn", "Sn", "Sn", "Sn", "Sn", "Sn", "Sn", "Sn", "Sn", "Sn", "Sn", "Sn", "Sn", "Sn", "Sn", "Sn", "Sn", "Sn", "Sn", "Sn", "Sn", "Sn", "Sn", "Sn", "Sn", "Sn", "Sn", "Sn", "Sn", "Sn", "Sn"], "positions_angstrom": [[-7.8, 7.791, 5.5], [-7.8, 10.904, 5.5], [-4.687, 4.677, 5.5], [-4.687, 7.791, 5.5], [-7.8, 4.677, 5.5], [-1.573, 4.677, 5.5], [-1.573, 7.791, 5.5], [-10.914, 7.791, 5.5], [1.54, 4.677, 5.5], [-1.573, 1.564, 5.5], [-9.359, 6.233, 5.794], [-9.359, 9.346, 5.794], [-3.132, 9.346, 5.794], [-6.245, 6.233, 5.794], [-6.245, 9.346, 5.794], [-3.132, 3.12, 5.794], [-3.132, 6.233, 5.794], [3.095, 6.233, 5.794], [-0.018, 3.12, 5.794], [-0.018, 6.233, 5.794], [-9.34, 6.227, 7.846], [-9.34, 9.34, 7.846], [-6.227, 3.114, 7.846], [-6.227, 6.227, 7.846], [-6.227, 9.34, 7.846], [-3.114, 3.114, 7.846], [-3.114, 6.227, 7.846], [0.0, 0.0, 7.846], [0.0, 3.114, 7.846], [0.0, 6.227, 7.846], [-7.784, 7.784, 7.847], [-7.784, 10.897, 7.847], [-4.67, 4.67, 7.847], [-4.67, 7.784, 7.847], [-7.784, 4.67, 7.847], [-1.557, 4.67, 7.847], [-1.557, 7.784, 7.847], [-10.897, 7.784, 7.847], [1.557, 4.67, 7.847], [-1.557, 1.557, 7.847], [-7.814, 7.854, 10.053], [-7.838, 10.982, 10.052], [-4.828, 4.699, 10.059], [-4.776, 7.741, 10.051], [-7.711, 4.531, 10.033], [-1.44, 4.708, 10.046], [-1.447, 7.732, 10.062], [-10.864, 7.731, 10.061], [1.541, 4.587, 10.052], [-1.639, 1.701, 10.038], [-9.236, 6.168, 10.11], [-9.333, 9.364, 10.249], [-6.2, 2.936, 10.228], [-6.397, 6.219, 10.125], [-6.259, 9.409, 10.225], [-3.146, 3.305, 10.216], [-3.135, 6.162, 10.099], [-0.135, 0.042, 10.143], [0.004, 3.046, 10.274], [0.167, 6.242, 10.118], [-9.359, 6.28, 12.217], [-9.386, 9.286, 12.448], [-6.29, 3.217, 12.407], [-6.274, 6.241, 12.185], [-6.188, 9.236, 12.42], [-3.077, 3.052, 12.392], [-3.136, 6.195, 12.268], [-12.439, 6.18, 12.295], [-0.003, 3.228, 12.495], [0.016, 6.236, 12.165], [-7.788, 7.924, 12.251], [-7.762, 10.811, 12.2], [-4.692, 4.545, 12.242], [-4.513, 7.828, 12.223], [-7.964, 4.647, 12.222], [-1.622, 4.636, 12.216], [-1.604, 7.888, 12.202], [-11.028, 7.82, 12.232], [1.642, 4.62, 12.25], [-1.456, 1.605, 12.228], [-4.792, 14.617, 15.217], [-6.638, 17.159, 15.219], [-11.672, 13.431, 15.147], [-13.591, 15.885, 15.239], [-2.947, 12.131, 15.029], [-5.627, 10.456, 15.202], [-7.426, 12.953, 15.123], [-9.224, 15.382, 15.254], [-11.08, 17.9, 15.206], [-13.02, 20.392, 15.198], [-4.497, 9.014, 17.937], [-6.36, 11.527, 17.933], [-8.227, 14.01, 17.92], [-10.119, 16.546, 18.025], [-11.999, 18.994, 17.924], [-4.046, 13.624, 17.918], [-5.939, 16.125, 17.983], [-10.898, 12.41, 17.898], [-12.768, 14.863, 18.014], [-14.663, 17.371, 17.908], [-4.675, 14.45, 20.88], [-6.543, 16.941, 20.88], [-11.525, 13.205, 20.88], [-13.393, 15.696, 20.88], [-2.807, 11.96, 20.88], [-5.765, 10.714, 20.88], [-7.633, 13.205, 20.88], [-9.501, 15.696, 20.88], [-11.369, 18.186, 20.88], [-13.237, 20.677, 20.88], [-4.364, 8.846, 23.813], [-6.232, 11.337, 23.813], [-8.1, 13.828, 23.813], [-9.968, 16.318, 23.813], [-11.836, 18.809, 23.813], [-4.208, 13.828, 23.813], [-6.076, 16.318, 23.813], [-11.058, 12.582, 23.813], [-12.926, 15.073, 23.813], [-14.794, 17.564, 23.813]]}, "run_times": ["search of a film's placings with PET-MAD (120 atoms): 56 s on 16 vCPUs (Intel Xeon).", "r²SCAN+rVV10 relaxation of a slab, 5 runs (40 to 120 atoms): 51 to 1,048 s each on 16 vCPUs (AMD EPYC, Intel Xeon)."]}